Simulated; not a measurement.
{"formula": "YPaN2Te", "space_group": "I4mm", "property": "spin–orbit splittings at the band edges", "method": {"name": "r²SCAN with spin–orbit coupling", "program": "dft", "known_error": "In our tests on 11 semiconductors with no atom heavier than tellurium, r²SCAN's split-off energies were typically 5% under the measured ones (in Carrier and Wei, arXiv:cond-mat/0403409), while its gaps are usually too narrow, and its spin splittings have had only one test against measurement (Sakano et al., arXiv:1205.3005)."}, "notes": ["The bands, and so the gap, were made self-consistent with spin–orbit coupling, with no atom moved.", "Coordinates of k are in the reciprocal axes of the conventional cell.", "The remaining notes are on the crystal's structure and ground state.", "Few compounds of Pa have been made, so a missing competing phase is likelier than usual.", "The gap in r²SCAN is typically 20 to 30% too narrow, by our tests.", "With spin–orbit coupling a gap in r²SCAN is usually too narrow, so it needn't be nearer the real one than the gap without."], "structure": {"cell": {"a": 3.975, "c": 12.541}, "sites": [["Y", "2a", 0, 0, 0], ["Pa", "2a", 0, 0, 0.3318], ["N", "4b", 0, 0.5, 0.4058], ["Te", "2a", 0, 0, 0.6624]], "relaxed_in": "r²SCAN", "starting_structure": "a calculated one from the Alexandria database"}, "values": {"r²SCAN_gap_without_the_coupling_eV": 1.53, "r²SCAN_gap_with_the_coupling_eV": 1.2, "valence_top_at": "Γ", "conduction_bottom_at": "near k = (0.12, 0.12, 0)", "valence_spin_splitting_meV": 0, "valence_spin_splitting_coefficient_α_eV_Å": 0.13, "conduction_spin_splitting_meV": 160}, "ground_state": {"method": "r²SCAN", "program": "dft", "energy_above_hull_meV_per_atom": 0, "magnetic_order": "none"}, "notes_on_the_results": {"notes": ["Without the coupling, neither edge is a threefold level that lies clear of the other bands, so no split-off energy is given.", "Spins at the valence edge: the band's two branches lie within 1 meV of each other. Near Γ they part by 2αk, with a linear coefficient α of 0.13 eV Å across [0 0 1] and next to nothing along it. The two branches carry next to no spin.", "Spins at the conduction edge: the band's two branches lie 162 meV apart. The edge is a valley away from the k-points at which time reversal makes them meet, so it has no linear coefficient. Of such points the band comes nearest to the edge at the zone-boundary point k = (0, 0, 1), 25 meV higher, near which its branches part by 2αk, with α of 0.45 eV Å across [0 0 1] and next to nothing along it."]}, "run_times": {"this_property": ["r²SCAN+SOC single point with band energies (5 atoms, 100 k-points, with a search for the band edges over many further k-points): 7 s on 16 vCPUs (AMD EPYC)."]}}